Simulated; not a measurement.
{"defect": "a dangling bond on Si, backed by three O", "passivant": "NH₂", "place": "3.1 Å into the amorphous SiO₂ from interface 1, Si(001) under SiO₂", "stack": "SiO₂ on Si(001)", "series": ["one dangling bond's passivants (at H139, a dangling bond on Si, backed by three O) in a stack of SiO₂ on Si(001), by the passivant", "NH₂ on the dangling bonds in a stack of SiO₂ on Si(001)"], "model": "The clean cell has 258 atoms and is 12.2 × 12.2 Å in the plane. It repeats 18 Å of Si and 12 Å of amorphous SiO₂, with no vacuum. In the plane the Si has r²SCAN's lattice constant (a = 5.444 Å). The film is one small, fully bonded network of about 2.3 g/cm³, which stands in for the glass. The channel's atoms with one, two and three bonds to O number 2, 6 and 2 at interface 1, and 4, 5 and 2 at interface 2. The cell is one of 48 networks that were annealed by switching bonds under a model of springs, with six H atoms on chosen sorts of site. The learned potential PET-MAD relaxed the lowest, and r²SCAN chose among eight for a low energy, a clean gap, a small field in the channel and a usual density. The cell was aged until 47 anneals and pushes with PET-MAD proposed nothing that r²SCAN put 0.01 eV lower. r²SCAN then relaxed its atoms and its period. A real interface has many local structures, and this is only one.", "method": "Plane-wave PAW DFT in our DFT code, with waves that fade out about a cutoff of 510 eV and end at 561, the one k-point (¼, ¼, ¼) and 0.01 eV of Gaussian smearing. The meta-GGA r²SCAN and the screened hybrid HSE06 each relaxed all the atoms, at a fixed lattice. The learned potential PET-MAD, which knows no charge, relaxed 12 starts of the bare defect and 116 with the passivant, and proposed their forms. Rough neutral single points, and then the relaxed states' orbitals, suggested which charges could be stable with the Fermi level between about -1.6 and 2.7 eV on HSE06's scale below. No charge past ±4 was tried, nor past ±2 in a cell that differs from the clean one only by an O atom or an added H. r²SCAN relaxed the likeliest forms, and any that were built by rule, with the charge +1, 0 or −1 when bare and 0 with the passivant. In each charge that the passivated one held, it also relaxed any new form among the lowest two that another learned potential found from those forms and 32 or more distortions. For the passivated defect that search had two rounds, whose starts and forms are counted together, repeats included. The second had more and other distortions, and handed up to twice as many forms to r²SCAN. HSE06 relaxed the lowest of them, and further starts. Each charge's lowest state was then solved again with a free spin and a search for lower electronic states. A charge counts only if it stays at the defect, and its periodic images are removed by this study's own solution of Komsa and Pasquarello's model for layered dielectrics. The single points are only of the charges that HSE06 holds. So small a cell can't show a shallow level. A layer's band edges are calculated apart, in the same functional on a k-mesh, and lined up by the potential at its inner atoms. They are the bulk material's, and lack a thin layer's confinement, though a monolayer's are those of the lone sheet. A crystal's have r²SCAN's shift from spin–orbit coupling, which nothing else has, and a glass's lie in the tails of its bands. No energy has vibrations or temperature.", "known_errors": "Against 10 measured activation energies of H₂'s reaction with dangling bonds and of the H's loss, with zero-point terms, HSE06 was 0.35 eV off on average (16% of their size). That missed our marks, but beat predicting no change between like cases. The others' mean misses were: HISS 0.36 eV (17%), r²SCAN 0.39 eV (18%). At the Si and Ge of a channel, its barriers counted from H₂ in the gas were on average 0.33 eV too low (21%), and its energies to free an H atom 0.48 eV too high (18%). Some of the measured barriers count from H₂ dissolved in the oxide, which could move that first error by 0.1 eV (6%) either way. Those are all in Si, SiGe, SiC or SiO₂, and no other material's, passivant's or step's energy was checked. r²SCAN's anharmonic X–H stretches were on average 2.6% from 12 measured ones, some of them on free surfaces. That failed our check, as it did no better between like cases than predicting no change. Against 10 measured levels of dangling bonds at Si and SiC under SiO₂, HSE06 was 0.58 eV off on average (28% of the gap). That failed our check, as it did no better between like cases than predicting no change. On Si its +1/0 levels were on average 0.31 eV too low (28%), and its 0/−1 levels 0.13 eV too high (12%). On SiC those of a C adatom over a second-layer C, which may not be the measured centre, were 2.01 eV too high (62%). Against 46 measured levels of main-group defects in bulk crystals, placed in the middle of such stacks' channels, HSE06 gave a value for 43, and was 0.13 eV off on average (7% of the gap). That missed our marks, but beat predicting no change between like cases. Against 24 measured levels of transition metals placed likewise, HSE06 was 0.18 eV off on average (13% of the gap). That passed our check. Against 9 measured levels in insulators, which are less surely assigned, HSE06 gave a value for 7, and was 0.54 eV off on average (8% of the insulator's calculated gap), mostly too low. That missed our marks, but beat predicting no change between like cases. Against 36 measured valence offsets at insulators, HSE06 was 0.73 eV off on average (36% of their size), mostly too low. That missed our marks, but beat predicting no change between like cases. HSE06's isotropic hyperfine couplings were a median of 22% from 9 measured ones. That missed our marks, but beat predicting no change between like cases. This stack's HSE06 barrier for holes from Si into amorphous SiO₂, as a mean over its interfaces, is 0.74 eV (17%) under the median of 4 laboratories' measurements. This stack's HSE06 barrier for electrons from the valence edge of Si into amorphous SiO₂, as a mean over its interfaces, is 0.49 eV (12%) under the median of 2 laboratories' measurements. A 4×4 k-mesh moved r²SCAN's formation energies of seven defects by up to 0.03 eV (about 1%) in a stack on Si that is 12 Å wide, and a Si vacancy's by 0.18 eV (about 5%) in one of 11 Å. The search for forms had one round unless the method says two, and it can miss a lower one, above all in a glass. After one round, a harder search put some charge over 0.1 eV lower in r²SCAN in 18 of 70 random defects, by 0.55 eV on average (19% of those formation energies) and up to 1.3. After two, a third round did so in 8 of 50 others, by 0.47 eV on average (23% of those formation energies) and up to 1.0. A state with fewer than two unpaired electrons had our DFT code's light search for lower electronic states, and its standard one lowered none of 180 such states. In 139 defects, VASP's r²SCAN levels on the same structures differed by 0.02 eV on average (0.8% of the first layer's HSE06 gap). In 73 cases drawn at random, a wider search from another seed found a passivated form over 0.1 eV lower in r²SCAN for 21, by up to 3.44 eV (74% of its binding energy). In 69 cases, VASP's r²SCAN binding energy on the same structures differed by 0.03 eV on average (0.5%).", "notes": ["The stack was built round an H atom at this site, so a larger passivant may have less room than one that was there as the insulator grew.", "In each charge the search preferred forms in which the passivant stays as a cap on that atom. One with other bonds can be lower.", "Bare: The defect may have further levels in its own layer's wider gap, since a charge whose orbital lies in the bands of Si can't be kept on it here.", "Bare: At a level outside the gap of Si, one of the two charges would in time give its carrier to those bands. It stays at the defect here, since this thin cell's gap is wider or its own atoms hold it.", "With the passivant: No other charge was run, as no form had an orbital at the defect that could take one in that range. This cell can't show a shallow level.", "With the passivant: The defect may have further levels in its own layer's wider gap, since a charge whose orbital lies in the bands of Si can't be kept on it here."], "conventions": "Edges, levels and orbitals count from each functional's own valence edge of Si, where that layer comes nearest to the bare defect. A built-in field makes that edge vary with depth, which moves any energy that changes the charge. A binding energy is what it takes to remove the passivant, and a reaction energy is negative where passivation gives energy off. An energy at an edge or at mid-gap has the Fermi level there in Si, and each defect in its lowest held charge. Atoms keep their numbers in the clean stack, added ones follow those, and z runs across the layers. Each near atom is at its periodic image nearest the defect, so a bond may cross the cell's edge. An IAO charge is an atom's charge in our DFT code's intrinsic atomic orbitals.", "band_edges_eV": {"HSE06": {"Si": {"valence": 0.0, "conduction": 1.13}, "amorphous SiO₂": {"valence": -3.65, "conduction": 3.82}}, "HISS": {"Si": {"valence": 0.0, "conduction": 1.41}, "amorphous SiO₂": {"valence": -4.15, "conduction": 4.39}}, "TASK": {"Si": {"valence": 0.0, "conduction": 1.0}, "amorphous SiO₂": {"valence": -3.45, "conduction": 5.05}}, "r²SCAN": {"Si": {"valence": 0.0, "conduction": 0.76}, "amorphous SiO₂": {"valence": -3.07, "conduction": 3.3}}, "G₀W₀ from HSE06, in the bulk crystal, on HSE06's scale, with no like correction to the defect's levels": {"known_error": "G₀W₀'s edges aren't shown to be better than the hybrids'. It has no vertex terms or vibrations, its gap of Si is 1.41 eV, or 26% over the 1.12 measured at room temperature, and a start from r²SCAN made seven crystals' gaps 6 to 15% narrower.", "Si": {"valence": -0.55, "conduction": 0.86}}}, "binding_energy_eV": {"against a free NH₂ radical": {"with both in charge 0": {"HSE06": 5.27, "HISS": 5.37, "r²SCAN": 5.25}, "at the valence edge": {"HSE06": 5.01, "HISS": 4.94, "r²SCAN": 5.25}, "at mid-gap": {"HSE06": 5.27, "HISS": 5.37, "r²SCAN": 5.25}, "at the conduction edge": {"HSE06": 5.27, "HISS": 5.37, "r²SCAN": 5.25}}}, "reaction_energy_at_mid-gap_eV": {"exchanging atoms with N₂ molecules and H₂ molecules": {"HSE06": -3.79, "HISS": -4.02, "r²SCAN": -3.77}, "from NH₃, giving off 1/2 H₂": {"HSE06": -2.68, "HISS": -2.79, "r²SCAN": -2.78}}, "effect on the gap of Si": {"bare, it has a deep level in the gap; with the passivant, it is neutral across the gap": ["HSE06", "HISS"], "bare, it is neutral across the gap; with the passivant, it is neutral across the gap": ["r²SCAN"]}, "lowest_held_charges_as_the_Fermi_level_rises_through_that_gap": {"bare": {"HSE06": ["+1", "0"], "HISS": ["+1", "0"], "TASK": ["0"], "r²SCAN": ["0"]}, "passivated": {"HSE06": ["0"], "HISS": ["0"], "r²SCAN": ["0"]}}, "charge_transition_levels_eV": {"bare": {"+1/0": {"HSE06": 0.26, "HISS": 0.43, "TASK": -0.47, "r²SCAN": -0.15}, "0/−1": {"HSE06": 1.52, "HISS": 1.89, "TASK": 1.5, "r²SCAN": 1.3}}, "passivated": "No deep level was found."}, "agreement_of_the_functionals": {"spread_of_the_binding_energy_at_mid-gap": "0.12 eV, or 2% of HSE06's binding energy", "all_give_the_reaction_with_the_elements_one_sign": true, "all_give_one_effect_on_the_gap": false}, "bare_at_mid-gap_in_HSE06": [{"charge": "0", "net_spin_moment_mu_B": 1, "atoms": [{"atom": "Si138", "bonds_angstrom": {"O241": 1.62, "O177": 1.626, "O176": 1.65}, "bond_angles_degrees": [107.8, 108.0, 110.8], "iao_charge": 1.4, "iao_charge_in_the_clean_stack": 1.56}], "largest_move_of_a_host_atom_angstrom": {"within 5 Å": 0.02, "beyond": 0.01}, "hirshfeld_spins": {"Si138": 0.72}, "hyperfine_couplings_MHz": [{"atom": "Si138", "isotope": "Si-29", "isotropic": -1276.7, "principal_values": [-1395.9, -1217.4, -1216.9]}, {"atom": "O241", "isotope": "O-17", "isotropic": -103.3, "principal_values": [-119.1, -96.1, -94.8]}, {"atom": "O177", "isotope": "O-17", "isotropic": -98.4, "principal_values": [-112.1, -92.1, -91.0]}, {"atom": "O176", "isotope": "O-17", "isotropic": -78.4, "principal_values": [-100.7, -67.8, -66.8]}], "localised_orbitals": [{"eV": -0.97, "spin": "up", "filling": 1.0, "share_on_the_near_atoms": 0.77, "largest_shares": {"Si138": 0.51, "O176": 0.08}}], "included_correction_for_periodic_images_eV": 0.0}], "passivated_in_HSE06": [{"charge": "0", "net_spin_moment_mu_B": 0, "atoms": [{"atom": "N259", "bonds_angstrom": {"H261": 1.01, "H260": 1.012, "Si138": 1.712}, "bond_angles_degrees": [108.6, 115.0, 115.4], "iao_charge": -0.97}, {"atom": "H260", "bonds_angstrom": {"N259": 1.012}, "iao_charge": 0.33}, {"atom": "H261", "bonds_angstrom": {"N259": 1.01}, "iao_charge": 0.33}, {"atom": "Si138", "bonds_angstrom": {"O241": 1.606, "O177": 1.619, "O176": 1.639, "N259": 1.712}, "bond_angles_degrees": [108.1, 108.1, 108.8, 109.8, 109.8, 112.2], "iao_charge": 1.76, "iao_charge_in_the_clean_stack": 1.56}], "new_bonds_angstrom": {"Si138–N259": 1.71, "N259–H260": 1.01, "N259–H261": 1.01}, "largest_move_of_a_host_atom_angstrom": {"within 5 Å": 1.23, "beyond": 0.1}, "localised_orbitals": [{"eV": -2.93, "spin": "both", "filling": 1.0, "share_on_the_near_atoms": 0.67, "largest_shares": {"N259": 0.37}}], "included_correction_for_periodic_images_eV": 0.0, "near_atoms_angstrom": {"N259": [-0.15, -0.25, 0.04], "H261": [-0.92, 0.25, 0.45], "H260": [-0.33, -0.36, -0.95], "Si138": [1.4, 0.35, 0.45], "H141": [-0.27, -2.07, 0.78], "O177": [1.26, 1.5, 1.58], "O176": [2.19, 0.97, -0.84], "O241": [2.25, -0.86, 1.08], "O140": [-0.26, -2.95, 1.21], "O256": [-0.8, 1.91, -2.47], "O182": [0.24, -0.21, -3.33], "O247": [-1.29, 3.11, -0.22], "Si166": [-0.48, 3.24, -1.62], "O183": [1.01, -2.6, -2.51], "O207": [1.13, 3.33, -1.42], "Si148": [2.52, 2.46, -1.45], "Si123": [-0.29, 1.25, -3.86], "Si157": [2.27, 2.28, 2.57], "Si167": [3.21, -1.78, 1.97], "O213": [-3.64, 2.02, 0.5], "Si122": [0.77, -1.67, -3.85], "Si151": [-2.7, 3.35, 0.53], "O208": [3.79, 2.21, 1.99]}}], "hydrogen's_vibrations_in_r²SCAN": {"charge": "0", "stretches_with_only_that_bond's_atoms_moving_per_cm": [{"bond": "N259–H261", "length_angstrom": 1.012, "with_H": {"harmonic": 3566, "anharmonic_fundamental": 3429}, "with_D": {"harmonic": 2606, "anharmonic_fundamental": 2532}}]}, "higher_forms_with_the_passivant": {"charge 0": {"r²SCAN": [{"eV_higher": 0.14, "net_spin_moment_mu_B": 0, "new_bonds_angstrom": {"Si138–N259": 1.67, "N259–H260": 1.0, "N259–H261": 1.01}}]}}, "run_times": ["r²SCAN relaxation in our DFT code, 14 runs (257 to 260 atoms): 66 to 311 s each on 16 vCPUs (AMD EPYC, AMD EPYC 9755, Intel Xeon 6975P-C, Intel Xeon Platinum 8259CL).", "search of the defect's forms with the learned potential PET-MAD, 3 runs (257 to 260 atoms): 223 to 881 s each on 16 vCPUs (AMD EPYC, Intel Xeon).", "r²SCAN single point with a search for lower states in our DFT code, 5 runs (257 to 260 atoms): 104 to 246 s each on 16 vCPUs (AMD EPYC, AMD EPYC 9755).", "r²SCAN rough single points on the proposed forms in our DFT code, 6 runs (257 to 260 atoms): 17 to 221 s each on 16 vCPUs (AMD EPYC, Intel Xeon).", "HSE06 relaxation in our DFT code (258 atoms): 20 s on one H100.", "HSE06 single point with a search for lower states in our DFT code, 4 runs (257 to 258 atoms): 34 to 40 s each on one H200.", "HSE06 relaxation in our DFT code, 3 runs (257 atoms): 20 to 23 s each on one H200.", "HISS single point with a search for lower states in our DFT code, 4 runs (257 to 258 atoms): 52 to 60 s each on one H200.", "TASK single point with a search for lower states in our DFT code, 2 runs (257 atoms): 14 to 22 s each on one H200.", "TASK single point with a search for lower states in our DFT code, 2 runs (257 to 258 atoms): 103 to 149 s each on 16 vCPUs (AMD EPYC).", "relaxations with a learned potential, and not DFT, 2 runs (260 atoms): 9 to 16 s each on one shared H100.", "HSE06 relaxation in our DFT code (260 atoms): 540 s on 16 vCPUs (Intel Xeon 6975P-C).", "HSE06 single point with a search for lower states in our DFT code (260 atoms): 995 s on 32 vCPUs (Intel Xeon).", "HISS single point with a search for lower states in our DFT code (260 atoms): 1,210 s on 32 vCPUs (Intel Xeon).", "r²SCAN displacements of hydrogen in our DFT code (260 atoms): 270 s on 16 vCPUs (AMD EPYC)."]}